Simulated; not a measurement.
{"formula": "Y2CuGa5", "space_group": "I4mm", "property": "Bader charges", "method": {"name": "r²SCAN, with Bader's analysis of the density", "program": "our DFT code", "known_error": "In our tests on over 100 crystals, our DFT code's and VASP's mean charges of an element differed by 0.01 e in the median, and by about 0.3 e at most, in perchlorates, where our DFT code's match a calculation with all the electrons."}, "notes": ["Sites are numbered by element in the order of the structure's list, and are given only where an element's atoms differ by 0.05 e or more.", "A Bader charge is not an oxidation state: in a salt it's usually smaller, and in an alloy it also counts how the atoms share the space.", "Our own script averages the atoms' charges, and gives any maximum of the density on a bond between two like atoms of a non-metal or metalloid to those atoms.", "Electrons between the atoms, as in an electride, count as an atom's unless the density has a maximum there."], "values": {"mean_charges_e": {"Y": 1.55, "Cu": -0.5, "Ga": -0.52}, "charges_of_unlike_sites_e": {"Ga1": -0.59, "Ga2": -0.5}, "mean_basin_volumes_Å3": {"Y": 15.8, "Cu": 18.1, "Ga": 20.6}}, "structure": {"cell": {"a": 5.924, "c": 8.696}, "sites": [["Y", "4b", 0, 0.5, 0], ["Cu", "2a", 0, 0, 0.1376], ["Ga", "2a", 0, 0, 0.4648], ["Ga", "8c", 0.2248, 0.2248, 0.7468]], "relaxed_in": "r²SCAN", "starting_structure": "a calculated one from the Alexandria database"}, "ground_state": {"method": "r²SCAN", "program": "our DFT code", "energy_above_hull_meV_per_atom": 144, "magnetic_order": "none"}, "run_times": {"this_property": ["Our DFT code, r²SCAN single point with Bader charges (8 atoms, 600 k-points): 53 s on 4 vCPUs (Intel Xeon)."]}}